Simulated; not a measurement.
{"formula": "Cs3K2TlF6", "space_group": "C2/m", "property": "refractive index and optical absorption", "method": {"name": "r²SCAN by independent particles, moved to HSE06's gap, without excitons, local fields, phonons or spin–orbit coupling", "program": "dft", "known_error": "In our tests on 54 crystals with direct gaps over 1.2 eV, it missed the refractive index measured below the gap by 3% on average, while Abbe numbers were about a quarter too high, and absorption near the edge was often only half the measured."}, "notes": ["If p, d or f levels of Tl form a band edge, spin–orbit coupling mixes them, which can shrink the spread between polarisations.", "The onsets share the error of HSE06's gap. In our tests on ten halides of Tl or Pb, HSE06 without spin–orbit coupling missed the measured gap by 0.3 eV on average, either way.", "In our tests on five halides of Tl or Pb, HSE06's gap with the coupling was 0.4 to 1.0 eV narrower than the measured one.", "Coordinates of k are in the reciprocal axes of the conventional cell.", "The remaining notes are on the crystal's structure and ground state.", "Without spin–orbit coupling, the gap in r²SCAN of a halide of Tl or Pb is typically about 10% too narrow.", "With spin–orbit coupling a gap in r²SCAN is usually too narrow, so it needn't be nearer the real one than the gap without."], "caution": "Some of these results are doubtful; see the notes after them.", "values": {"refractive_index_at_long_wavelengths": 1.58, "electronic_permittivity": 2.5, "refractive_index_at_589_nm": 1.6, "birefringence_at_long_wavelengths": 0.006, "birefringence_at_589_nm": 0.007, "abbe_number": 44, "onset_of_direct_absorption_at_1_per_μm_eV": 5.6, "onset_above_band_gap_eV": 0.29, "onset_of_direct_absorption_at_10_per_μm_eV": 5.66, "direct_absorption_at_589_nm_per_μm": 0, "efficiency_of_an_ideal_solar_cell_0.5_μm_thick_by_direct_absorption_percent": 0.0}, "structure": {"cell": {"a": 17.597, "b": 4.029, "c": 8.091, "beta": 103.49}, "sites": [["Cs", "2a", 0, 0, 0], ["Cs", "4i", 0.3345, 0, 0.6666], ["K", "4i", 0.3319, 0, 0.1639], ["Tl", "2c", 0, 0, 0.5], ["F", "4i", 0.1639, 0, 0.6044], ["F", "4i", 0.1736, 0, 0.0678], ["F", "4i", 0.4907, 0, 0.2576]], "relaxed_in": "r²SCAN", "starting_structure": "a calculated one from the Alexandria database"}, "ground_state": {"method": "r²SCAN", "program": "dft", "energy_above_hull_meV_per_atom": 32, "magnetic_order": "none"}, "notes_on_the_results": {"notes": ["Every transition is moved up by 0.80 eV, which makes the least direct gap 5.60 eV, as in HSE06. The band gap in HSE06 is 5.31 eV, and without phonons nothing is absorbed between the two.", "The transition across r²SCAN's least direct gap, at the zone-boundary point k = (1, 0, −0.5), is allowed: its Kane energy 2|p|²/m is 1.73 eV, as a mean over polarisations.", "Some polarisation reaches 1 per μm at 5.60 eV, and at 5.70 eV all of them do, a spread of 0.10 eV. The first polarisation lies along b and the last at 35° from a, 90° apart.", "Up to 13 eV, the mean ε₂, smoothed by 0.1 eV, has peaks of 1.5 at 6.1 eV, 1.5 at 7.2 eV and 1.5 at 9.8 eV.", "Spin–orbit coupling, which is left out, narrows the least direct gap by 0.35 eV, and may move the onsets by as much."]}, "run_times": {"this_property": ["HSE06 single point with band energies (12 atoms, 30 k-points, bands at 7 k-points): 20 s on 16 vCPUs (Intel Xeon).", "r²SCAN single point with independent-particle optics (12 atoms, 80 k-points, 102 bands, k·p interpolation between the k-points): 68 s on 4 vCPUs (Intel Xeon).", "r²SCAN single point with independent-particle optics (12 atoms, 80 k-points, 1 k-point for the optics, 30 empty bands): 29 s on 4 vCPUs (Intel Xeon).", "Together these used 12 vCPU-minutes."]}}